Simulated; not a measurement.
{"formula": "BaMg2AgGe", "space_group": "I4mm", "property": "optical response and colour of a metal", "method": {"name": "r²SCAN", "program": "dft", "known_error": "In our tests on 21 metals, its reflectance near 633 nm missed the measured one by 4 percentage points in the median, but by 19 to 28 in copper, TiN and AuAl₂, and in an earlier test by 38 in VN."}, "notes": ["The spectrum is that of independent particles, without local fields or spin–orbit coupling. The free electrons' damping isn't calculated, but taken as 0.1 eV. The transitions between bands are smeared by 0.1 eV, and their lifetimes, which would smooth peaks and dips, are left out.", "A reflectance is a flat surface's at normal incidence, and the colour is that of its mirror reflection in daylight. They and ε are means over polarisations. The film is free-standing and has that mean ε, and the sunlight is AM1.5G. The sphere is far smaller than the wavelength, and a value for a range is a mean over photon energy.", "r²SCAN puts the filled d bands of Ag too high, so any transitions from them begin too low, in a true metal by some tenths of an eV.", "The lowest plasmon is taken as the first energy at which ε₁ rises through zero with an ε₂ under 2, or under 5 if that zero is sharp. The strongest peak of energy loss can lie far higher. Over 8 eV ε₁ often grazes zero, so the plasmon can be many eV wide, and another zero could have counted. Its energy hasn't been tested against measurement."], "structure": {"cell": {"a": 4.583, "c": 12.184}, "sites": [["Ba", "2a", 0, 0, 0], ["Mg", "4b", 0, 0.5, 0.2387], ["Ag", "2a", 0, 0, 0.3831], ["Ge", "2a", 0, 0, 0.6097]], "relaxed_in": "r²SCAN", "starting_structure": "a calculated one from the Open Quantum Materials Database"}, "values": {"unscreened_plasma_energy_of_free_electrons_eV": 3.92, "least_unscreened_plasma_energy_over_polarisations_eV": 3.73, "polarisation_of_plasmon_and_onset": "along c", "lowest_plasmon_eV": 10.2, "interband_onset_eV": null, "reflectance_percent": {"450 nm": 54, "550 nm": 59, "633 nm": 52, "650 nm": 51}, "permittivity_at_633_nm": {"ε1": 5.4, "ε2": 22}, "interband_ε2": {"0.5 eV": 7.4, "0.75 eV": 20, "1 eV": 12, "1.25 eV": 12, "1.5 eV": 15, "2 eV": 23, "3 eV": 11, "5 eV": 4.9}, "colour_CIELAB": {"L*": 80, "a*": -5, "b*": 3, "C*": 6}, "sunlight_absorbed_by_an_opaque_piece_percent": 48, "daylight_through_a_10_nm_film_percent": 22, "width_of_hyperbolic_range_eV": 0.0, "absorption_of_a_small_sphere_in_water_um2_per_um3": {"400 to 700 nm": 17, "700 to 1350 nm": 6.1}, "mean_interband_ε2_from_800_to_2500_nm": 14}, "ground_state": {"method": "r²SCAN", "program": "dft", "energy_above_hull_meV_per_atom": 62, "magnetic_order": "none"}, "notes_on_the_results": {"notes": ["The free electrons' plasma energy is 3.92 eV (3.7 across c and 4.3 along c). The plasmon is given for light polarised along c, where the crystal conducts best. That polarisation's ε₁ first rises through zero at 1.27 eV, but with an ε₂ of 13 that is too damped to count as a plasmon. The lowest zero that is sharp, or has little loss, is the plasmon at 10.20 eV.", "Up to 8 eV, the mean ε₂ of the transitions between bands has local peaks of 20 at 0.7 eV and 24 at 2.1 eV. For light polarised along c, the ε₂ of the transitions between bands is already over 1 at 0.3 eV, the lowest energy that is looked at, so no onset is given. A clear window, in which it stays under 1 just above the plasmon, is looked for only where the plasmon lies under 5 eV.", "At 633 nm, depending on the polarisation, it reflects 49% across c and 57% along c, a contrast of 9 points by the unrounded values.", "The absorption of a small sphere of it in water has no strong, clear peak between 0.5 and 5 eV, but rises to 106 μm² per μm³ by 5 eV. The sphere's plasmon needs ε₁ near −3.5 and a small ε₂.", "From 0.86 eV to 1.27 eV, ε₁ is negative for one polarisation and positive for another, and that is the widest of several such stretches. But to count as hyperbolic it has to be larger in size than ε₂ in both, and no such range is 0.05 eV wide. Within that stretch it comes nearest at 1.05 eV, where ε is 6.4 + 11i across c and −9.3 + 16i along c."]}, "run_times": {"this_property": ["r²SCAN single point with independent-particle optics (5 atoms, 512 k-points, 74 bands, k·p interpolation between the k-points): 38 s on 4 vCPUs (AMD EPYC)."]}}